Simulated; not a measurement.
{"step": "Zr(C2H5)Br3* → ZrBr3* + C2H5*", "face": "D0₂₃-ZrAl₃(110)", "about": "Part of a network of reactions for the thermal atomic layer deposition of ZrAl3 on itself. The slab was cut from the crystal at rev-vdW-DF2's lattice (a = 4.007, c = 17.296 Å), and is 8.6 Å thick, with its lowest 57% of atoms held and Al outermost. In rev-vdW-DF2 it had the lowest surface energy of 26 endings of 5 low-index faces that aren't polar, each in its smallest cell, at chemical potentials midway between those of the film's equilibria with its two neighbouring solids. In rev-vdW-DF2's tests of this slab with Cl, CO and an adatom, a finer k-mesh than the energies' moved an energy of adsorption by up to 0.03 eV (1.9%), a wider cell (where the site was the same) by 0.01 eV (0.7%), and more held layers by 0.05 eV (3.6%), where the percentages are of those energies' mean size. The film is taken to be this form of the crystal, though it may grow in another, or be amorphous.", "method": "Plane-wave PAW DFT in our DFT code. rev-vdW-DF2 made the structures and vibrations, from starts that learned potentials proposed, and r²SCAN+rVV10, optB88-vdW and RPBE are single points on those structures. optB88-vdW is close kin to rev-vdW-DF2, so their agreement shows little, and RPBE has no dispersion, so it binds large fragments too weakly. A star marks what is adsorbed. Each fragment is alone in its cell on a clean face, where a film that grows is crowded and rough. Energies are electronic, with no zero-point energy unless they say so. The slab is Al66Zr18, with its lowest 48 atoms held, in a cell of 1.47 nm² by 25 Å, with a dipole correction. Its k-mesh is 2×2 shifted for structures and 3×3 shifted for energies, which are extrapolated from a Gaussian smearing of 0.2 eV. Each energy had a search for lower electronic states. rev-vdW-DF2's also tested for a magnet, and the other methods have spin only where it found one. Wavenumbers are with the slab held still, so by the reduced mass the stretch of a bond to one of its atoms is too low, by up to about half where that atom is much the lighter. Reactants and products are each at their lowest found, and apart, from runs that aren't among those timed here. Atoms count as bonded within 1.22 times the sum of their covalent radii plus 0.1 Å, and hollows of different stacking aren't told apart.", "search": "The learned potential PET-MAD began 18 scans and 40 guesses with the bonds half made, and refined the lowest, which it also tried at 24 other places. Another learned potential climbed from 32 copies of the lowest tops. DFT tried 3 of the lowest paths, and a lower one may exist. Moves between sites and conformers are taken to be faster than the step. One calculator jumped between all these structures, which is the likely cause of any warning on its trajectory's energy.", "known_errors": ["Against 15 barriers of small molecules on Ru, Rh, Ir and NiAl, derived from measurements (three are those of functionals that match molecular beams, one of them RPBE), the mean absolute error was 0.41 eV (46% of the mean size) in rev-vdW-DF2, 0.50 (55%) in r²SCAN+rVV10, 0.35 (39%) in optB88-vdW and 0.16 (18%) in RPBE. On average rev-vdW-DF2 put the 7 from the gas 0.56 eV (77%) too low, the 5 splittings on the surface 0.29 eV (31%) too low and the 3 recombinations 0.28 eV (22%) too high. In rev-vdW-DF2, 29 differences between them of over 0.2 eV (0.87 on average) were 58% off, and 86% had the right sign. So rev-vdW-DF2 missed our pass mark (0.2 eV and 25%, with differences under 50% off and 85% right in sign). RPBE met it. Trends between faces are barely tested. No measured case had a halogen, a precursor or a large ligand, or was on Mo or a silicide.", "In all 26 whole reactions that were checked against tabulated enthalpies (of metal halides, carbonyls and RuO₄), all four methods put the way from the gaseous precursor to the film too far uphill, by a mean 1.6 to 1.9 eV a molecule (47% to 57% of the mean size). Their spread doesn't show this error, and how it's shared among the steps is unknown.", "A random 162 steps were searched again on PET-MAD alone, about three times as hard and from another seed. In rev-vdW-DF2 its top was over 0.1 eV lower (about 14% of a typical barrier) in 24, and that much higher in 11. Only 10 of the lower ones were converged saddles that lead to the products, and those were at most 0.5 eV lower.", "As a test of the program alone, VASP made r²SCAN+rVV10 single points on the same structures for 1099 steps of smaller fragments without spin. Its barriers differed from our DFT code's by a mean 0.004 eV (0.6% of their mean size), and by at most 0.03."], "outcome": "The top is a saddle that was converged on DFT's forces, with a negative curvature along its mode. DFT relaxations from its two sides gave the structures before and after it. Those could stop at 0.05 eV/Å, so either may be a shelf and no true minimum.", "top_above_the_reactants_eV": {"rev-vdW-DF2": 0.56, "r²SCAN+rVV10": 0.61, "optB88-vdW": 0.56, "RPBE": 0.4, "range": "0.21 eV, 39% of their mean size (0.05 eV without RPBE)"}, "reaction_energy_eV": {"rev-vdW-DF2": 0.38, "r²SCAN+rVV10": 0.5, "optB88-vdW": 0.35, "RPBE": 0.09, "range": "0.41 eV, 124% of their mean size (0.15 eV without RPBE)", "signs": "agree"}, "rates": {"about": "By transition-state theory, at kT/h over the highest in free energy of the top and the two sides, with no tunnelling, diffusion or count of equivalent paths. Where two fragments meet, a constant is per site, and is to be multiplied by both coverages. The adsorbate's atoms vibrate harmonically on a rigid slab, with imaginary modes and those under 50 cm⁻¹ raised to that, which understates the entropy of what is loosely bound.", "°C": [200, 300, 400], "forward": {"rev-vdW-DF2_zero_point_change_to_the_top_eV": -0.05, "rev-vdW-DF2_prefactor_over_the_top_at_300_°C_per_s": "4.3e+13", "log10_rate_constant_per_s": {"rev-vdW-DF2": [8.1, 9.1, 9.8], "r²SCAN+rVV10": [7.6, 8.7, 9.5], "optB88-vdW": [8.1, 9.1, 9.8], "RPBE": [9.8, 10.5, 11.0], "range": [2.2, 1.8, 1.5], "range_without_RPBE": [0.5, 0.4, 0.3]}}, "backward": {"rev-vdW-DF2_zero_point_change_to_the_top_eV": -0.04, "rev-vdW-DF2_prefactor_over_the_top_at_300_°C_per_s": "1.9e+12", "log10_rate_constant_per_s": {"rev-vdW-DF2": [10.7, 11.0, 11.2], "r²SCAN+rVV10": [11.4, 11.6, 11.7], "optB88-vdW": [10.3, 10.7, 11.0], "RPBE": [9.3, 9.9, 10.3], "range": [2.1, 1.7, 1.4], "range_without_RPBE": [1.1, 0.9, 0.7]}}}, "in_rev-vdW-DF2": {"apart": {"Zr(C2H5)Br3*": "Zr to 4 Al and 1 Zr; Br to 1 Al (×3); C to 1 Al", "ZrBr3*": "Zr to 4 Al and 1 Zr; Br to 1 Al (×3)", "C2H5*": "C to 1 Al"}, "along_the_path": {"before": {"eV_against_the_top_on_the_structures_mesh": -0.57, "parting_Zr1–C5_Å": 2.52, "bonded": "Zr to 4 Al and 1 Zr; Br to 1 Al (×3); C to 1 Al"}, "top": {"eV_against_the_top_on_the_structures_mesh": 0.0, "parting_Zr1–C5_Å": 4.01, "bonded": "Zr to 4 Al and 1 Zr; Br to 1 Al (×2); C to 2 Al"}, "after": {"eV_against_the_top_on_the_structures_mesh": -0.15, "parting_Zr1–C5_Å": 4.8, "bonded": "Zr to 4 Al and 1 Zr; Br to 1 Al (×3); C to 1 Al"}}, "at_the_top": {"bonds_to_the_slab_Å": {"Zr1–Al(s)": [3.02, 3.15, 3.15, 3.39], "Zr1–Zr(s)": [3.02], "Br3–Al(s)": [2.68], "Br4–Al(s)": [2.77], "C5–Al(s)": [2.23, 2.24]}, "own_bonds_Å": {"Zr1–Br2": 2.55, "Zr1–Br3": 2.64, "Zr1–Br4": 2.59, "C5–C8": 1.53}, "bader_charge_e": -1.38, "bader_charges_e": {"Zr1": 1.39, "Br2": -0.61, "Br3": -0.68, "Br4": -0.64, "C5": -0.84, "C8": 0.03}, "work_function_eV": {"clean": 4.21, "with_it": 4.14}, "d_band_centre_of_the_bonded_atoms_when_clean_eV": 1.24, "largest_move_of_a_slab_atom_Å": 0.19, "wavenumbers_cm-1": "75i 25 34 35 47 60 66 71 86 99 117 132 171 195 220 226 247 320 335 845 926 982 1144 1177 1331 1360 1432 1434 2816 2845 2924 2985 2993", "structure_Å": "Zr1 0.00 0.00 1.60; Br2 2.21 0.83 2.58; Br3 -2.23 0.84 2.72; Br4 0.01 -2.44 2.46; C5 0.27 4.00 1.74; H6 1.32 4.18 2.08; H7 0.17 2.97 2.15; C8 -0.70 4.95 2.46; H9 -0.58 5.98 2.11; H10 -1.74 4.66 2.27; H11 -0.54 4.93 3.55; Zr(s) -0.13 0.37 -1.40; Al(s) -0.63 2.92 0.00; Al(s) -2.60 0.90 0.07; Al(s) 2.52 -0.17 -0.27; Al(s) 0.48 -2.32 -0.27; Al(s) 1.32 4.87 -0.01"}}, "run_times": ["a search for a fragment's poses with the learned potential PET-MAD (95 atoms): 864 s on 16 vCPUs (AMD EPYC).", "a search for a step's saddles with the learned potential PET-MAD (95 atoms): 1,638 s on 16 vCPUs (Intel Xeon).", "rev-vdW-DF2 search for a saddle and its ends in our DFT code, with the learned potential PET-MAD choosing the steps, 2 runs (95 atoms): 1,815 to 2,461 s each on 16 vCPUs (AMD EPYC, Intel Xeon).", "rev-vdW-DF2 relaxation of a slab in our DFT code (84 atoms): 34 s on 16 vCPUs (Intel Xeon).", "rev-vdW-DF2 single point on a slab in our DFT code, with a search for lower electronic states, 3 runs (84 to 95 atoms): 63 to 430 s each on 16 vCPUs (AMD EPYC, Intel Xeon).", "r²SCAN+rVV10 single point on a slab in our DFT code, with a search for lower electronic states, 2 runs (84 to 95 atoms): 99 to 200 s each on 16 vCPUs (AMD EPYC, Intel Xeon).", "optB88-vdW single point on a slab in our DFT code, with a search for lower electronic states, 2 runs (84 to 95 atoms): 56 to 146 s each on 16 vCPUs (AMD EPYC, Intel Xeon).", "RPBE single point on a slab in our DFT code, with a search for lower electronic states, 2 runs (84 to 95 atoms): 31 to 33 s each on 16 vCPUs (AMD EPYC).", "searches for saddles and their ends with a learned potential, and not DFT (95 atoms): 44 s on one shared H100.", "rev-vdW-DF2 force constants of an adsorbate by finite differences in our DFT code, 2 runs (95 atoms): 603 to 1,280 s each on 16 vCPUs (AMD EPYC, Intel Xeon)."]}